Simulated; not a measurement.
{"formula": "C4H20MnN2O10S2", "space_group": "P-1", "property": "band gap and magnetic moments under pressure", "method": {"name": "r²SCAN+U+rVV10 (U = 1.7 eV on Mn), from cells of slightly less and more volume with the shape and atoms relaxed, at 0 K", "program": "dft", "known_error": "In our tests of r²SCAN on nine mostly stiff crystals without moments, the gap's dE/d ln V was on average 1.0 eV from the measured one and its dE/dP 7 meV per GPa, though a soft crystal's error per GPa can be many times that, and those tests say nothing of a magnet's slopes."}, "notes": ["The remaining notes are on the crystal's structure and ground state.", "In our tests on oxides of divalent Mn or Ni, the gap in r²SCAN with a U was mostly too narrow, by up to 1.8 eV.", "r²SCAN+U+rVV10 can choose the wrong magnetic order, or give one to a crystal that really has none."], "structure": {"cell": {"a": 5.413, "b": 6.613, "c": 9.799, "alpha": 106.69, "beta": 96.28, "gamma": 100.02}, "sites": [["N", "2i", 0.0968, 0.9025, 0.3734], ["H", "2i", 0.0165, 0.3871, 0.5798], ["H", "2i", 0.0588, 0.1279, 0.7097], ["H", "2i", 0.1019, 0.6489, 0.8029], ["H", "2i", 0.1693, 0.4544, 0.1652], ["H", "2i", 0.2149, 0.8146, 0.5558], ["H", "2i", 0.2006, 0.2166, 0.3611], ["H", "2i", 0.2403, 0.8447, 0.3199], ["H", "2i", 0.3465, 0.1773, 0.5213], ["H", "2i", 0.4383, 0.5222, 0.7478], ["H", "2i", 0.467, 0.7713, 0.7767], ["Mn", "1a", 0, 0, 0], ["C", "2i", 0.0407, 0.785, 0.4787], ["C", "2i", 0.17, 0.1403, 0.4445], ["O", "2i", 0.0509, 0.3188, 0.1551], ["O", "2i", 0.2376, 0.1131, 0.857], ["O", "2i", 0.3423, 0.9726, 0.129], ["O", "2i", 0.3565, 0.6299, 0.7213], ["O", "2i", 0.4217, 0.688, 0.2248], ["S", "2i", 0.4767, 0.7813, 0.1004]], "relaxed_in": "r²SCAN+U+rVV10 (U = 1.7 eV on Mn)", "starting_structure": "a measured one from the Crystallography Open Database"}, "values": {"gap_slope_with_pressure_meV_per_GPa": null, "gap_slope_with_log_volume_eV": null, "least_direct_gap_slope_with_log_volume_eV": null, "log_moment_slope_with_log_volume": null, "hydrostatic_bulk_modulus_GPa": null}, "ground_state": {"method": "r²SCAN+U+rVV10", "program": "dft", "energy_above_hull_meV_per_atom": 105, "band_gap_eV": 4.79, "magnetic_order": "antiferromagnetic"}, "notes_on_the_results": {"notes": ["Under pressure the structure rearranges, with atoms moving by up to 0.19 Å, so the numbers that follow may be far off, and don't count as results. With 2% less and more volume (steps of 0.02 in ln V), and the shape and atoms relaxed, in the same magnetic order, the pressure changes by +0.47 and −0.52 GPa, which is a bulk modulus of 24.8 GPa. Each 1% of volume changes a by 0.18%, b by 0.28% and c by 0.16%, and the angles too. The r²SCAN+U+rVV10 gap changes by −29 meV when squeezed and by +19 meV when stretched. Those make no single slope. The squeezed side alone gives a dE/d ln V of 1.43 eV and the stretched side 0.93, and neither counts as a result. The least direct gap changes by −27 meV when squeezed and by +19 meV when stretched. Those make no single slope. The squeezed side alone gives a dE/d ln V of 1.37 eV and the stretched side 0.94, and neither counts as a result. The integral of the spin density's size, which is 0.13 μB per atom, changes by −0.01% when squeezed and by +0.02% when stretched, so d ln m/d ln V is 0.01."]}, "run_times": {"this_property": ["r²SCAN+U+rVV10 relaxation in a fixed cell, 11 runs (78 atoms, 72 k-points, spin-polarised): from 67 s (2 steps) to 3.2 min (9 steps) on 16 vCPUs (AMD EPYC), summing to 27 min.", "r²SCAN+U+rVV10 single point with band energies, 3 runs (78 atoms, 72 k-points, spin-polarised): from 71 s (bands at 50 k-points) to 98 s (bands at 80 k-points) on 16 vCPUs (AMD EPYC), summing to 4.0 min.", "Together these used 8.3 vCPU-hours."]}}